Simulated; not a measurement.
{"formula": "C13H10F3N3O2", "space_group": "P-1", "property": "effective masses", "method": {"name": "r²SCAN+rVV10 without spin–orbit coupling or phonons, as the bare bands' conductivity masses, averaged over each edge's carriers at 300 K", "program": "The DFT code and BoltzTraP2 26.3.1"}, "notes": ["A carrier's mass is the harmonic mean over directions.", "The distance to the next band is the least at one k-point, among the states within 0.1 eV of the edge.", "A density-of-states mass gives the effective density of states at 300 K, and can lie under the conductivity mass where a band isn't parabolic.", "Values are capped at 50 mₑ. A heavier mass is only rough, and the interpolation's noise can make it far too light.", "Coordinates of k are in the reciprocal axes of the conventional cell.", "The remaining notes are on the crystal's structure and ground state.", "In a crystal of molecules, the gap in r²SCAN+rVV10 was typically 35 to 45% narrower than by G₀W₀ in our tests."], "caution": "Some of these results are doubtful; see the notes after them.", "structure": {"cell": {"a": 4.948, "b": 6.144, "c": 20.158, "alpha": 84.24, "beta": 84.18, "gamma": 77.35}, "sites": [["C", "2i", 0.0237, 0.1575, 0.0708], ["C", "2i", 0.0845, 0.4476, 0.1352], ["C", "2i", 0.0907, 0.2593, 0.5903], ["C", "2i", 0.1151, 0.3202, 0.3694], ["C", "2i", 0.1191, 0.5504, 0.6592], ["C", "2i", 0.1384, 0.4142, 0.8956], ["C", "2i", 0.1457, 0.6075, 0.4361], ["C", "2i", 0.1675, 0.2277, 0.1175], ["C", "2i", 0.2216, 0.3354, 0.6373], ["C", "2i", 0.2217, 0.5454, 0.1839], ["C", "2i", 0.25, 0.3938, 0.4168], ["C", "2i", 0.2517, 0.6375, 0.7086], ["C", "2i", 0.2708, 0.501, 0.9409], ["H", "2i", 0.0888, -0.0118, 0.0553], ["H", "2i", 0.2085, 0.2414, 0.8842], ["H", "2i", 0.1827, 0.8135, 0.7181], ["H", "2i", 0.1898, 0.1207, 0.7895], ["H", "2i", 0.34, 0.1103, 0.1385], ["H", "2i", 0.4046, 0.2293, 0.6573], ["H", "2i", 0.4325, 0.2889, 0.4372], ["H", "2i", 0.4461, 0.3953, 0.9649], ["H", "2i", 0.4835, 0.2342, 0.2119], ["H", "2i", 0.51, 0.8378, 0.229], ["O", "2i", 0.1557, 0.7467, 0.1933], ["O", "2i", 0.3832, 0.0453, 0.7791], ["N", "2i", 0.1932, 0.7119, 0.958], ["N", "2i", 0.4239, 0.4046, 0.2173], ["N", "2i", 0.4505, 0.5061, 0.7387], ["F", "2i", 0.1901, 0.0561, 0.568], ["F", "2i", 0.2221, 0.1151, 0.3486], ["F", "2i", 0.2695, 0.6903, 0.4807]], "relaxed_in": "r²SCAN+rVV10", "starting_structure": "a measured one from the Crystallography Open Database"}, "values": {"electron_mass_mₑ": 2.1, "electron_masses_by_direction_mₑ": {"at 31° from [101]": 0.93, "at 31° from [11−1]": 3.1, "normal to the ac plane": 38}, "electron_density_of_states_mass_mₑ": 3.4, "effective_density_of_conduction_states_at_300_K_per_cm3": 1.6e+20, "conduction_bottom_at": "zone-boundary point k = (0.5, 0.5, 0.5)", "distance_to_the_next_conduction_band_eV": 0.01, "hole_mass_mₑ": 11, "hole_masses_by_direction_mₑ": {"at 16° from a": 5.5, "at 15° from the normal to the ac plane": 14, "at 4° from the normal to the ab plane": "over 50"}, "hole_density_of_states_mass_mₑ": 6.0, "effective_density_of_valence_states_at_300_K_per_cm3": 3.6e+20, "valence_top_at": "zone-boundary point k = (0.5, 0, 0.5)", "distance_to_the_next_valence_band_eV": 0.11}, "ground_state": {"method": "r²SCAN+rVV10", "program": "dft", "energy_above_hull_meV_per_atom": 330, "magnetic_order": "none"}, "notes_on_the_results": {"notes": ["Holes, whose edge lies at the zone-boundary point k = (0.5, 0, 0.5): 5.54 mₑ at 16° from a, 13.6 at 15° from the normal to the ac plane and 61 at 4° from the normal to the ab plane, with a harmonic mean of 11.1. Their density-of-states mass, with all bands and valleys, is 5.96 mₑ. At the edge's own wavevector, the next band lies 0.12 eV lower. Among the states within 0.1 eV of the edge, that vertical distance falls to about 0.11 eV.", "The remaining notes are on the crystal's structure and ground state.", "Its volume ends 9% smaller than in the measured structure from which it began. The calculation leaves out thermal and zero-point expansion."], "on_the_method": {"known_error": "We have no test on crystals of molecules or on bands as narrow as its holes', whose masses depend strongly on the functional, and whose real carriers often hop as small polarons."}}, "run_times": {"this_property": ["r²SCAN+rVV10 single point with band energies, 5 runs (62 atoms, 20 k-points): from 23 s (bands at 52 k-points) to 64 s (bands at 270 k-points) on 16 vCPUs, summing to 4.4 min.", "BoltzTraP2, band interpolation and Boltzmann transport (62 atoms, 5 bands, 527 irreducible k-points): 11 s on 4 vCPUs (Intel Xeon).", "Together these used 71 vCPU-minutes."]}}